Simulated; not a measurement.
{"formula": "BaTi(BO3)2", "space_group": "R-3", "property": "orbital make-up of the electronic states", "method": {"name": "r²SCAN, with Löwdin's projections of the states", "program": "our DFT code", "known_error": "In our tests on 61 crystals, our DFT code and VASP agreed within 0.05 eV on a centre and 1 point on a share nine times in ten, but another choice of orbitals often changes a share by 10 to 60% of itself, and typically moves a centre by 0.1 eV, or by 0.3 for an early metal's d and 0.7 for a metal's p."}, "notes": ["Our DFT code projects the states on free atoms' orbitals, made orthogonal by Löwdin's method, and our own script averages over energy, so counts and shares are approximate.", "A shell's centre is the mean energy of the middle 80% of its filled states, over all its element's atoms, and its marks are the means around their 10% and 90% points. Its count includes its share of the bonds, so a formally empty shell has one too.", "What a shell has below the lowest energy that is counted, as in the 2s bands of N, O and F, is left out, so its count can be short.", "Energies are from the valence-band top, and states are counted down to −12 eV, or −17 for Ba 5p. A shell may have gaps between its marks, so its centre is a mean and needn't be a level. Weight in a distant band can pull a mark far out, and the centre too.", "The shares of the highest filled and the lowest empty state are means over any states that are degenerate with them. Those within 0.3 eV can differ, since a flatter band nearby can outweigh that state.", "The rest of the states lies in shells that aren't named, such as most elements' outer s, or in no orbital, as between the atoms. Most metals' empty p shells aren't projected on, so their neighbours' counts and shares take in part of that weight.", "The empty d shell of Ba is projected on for the shares, and not for the counts.", "The d shell of Ba is wide enough to take in part of the neighbours' states, so its weight in the filled states can be too high.", "These states are calculated without spin–orbit coupling, which would split Ba 5p.", "The remaining notes are on the crystal's structure and ground state.", "The gap in r²SCAN is typically 20 to 30% too narrow, by our tests."], "structure": {"cell": {"a": 5.038, "c": 16.428}, "sites": [["Ba", "3a", 0, 0, 0], ["Ti", "3b", 0, 0, 0.5], ["B", "6c", 0, 0, 0.2338], ["O", "18f", 0.0239, 0.4667, 0.9034]], "relaxed_in": "r²SCAN", "starting_structure": "a measured one from the Crystallography Open Database"}, "values": {"filled_shells": {"Ba 5p": {"electrons_per_atom": 5.9, "centre_eV": -10.62, "lower_mark_eV": -10.7, "upper_mark_eV": -9.7}, "Ti 3d": {"electrons_per_atom": 1.9, "centre_eV": -3.9, "lower_mark_eV": -6.5, "upper_mark_eV": -1.6}, "B 2p": {"electrons_per_atom": 1.0, "centre_eV": -4.66, "lower_mark_eV": -5.8, "upper_mark_eV": -3.0}, "O 2p": {"electrons_per_atom": 5.0, "centre_eV": -2.96, "lower_mark_eV": -6.0, "upper_mark_eV": -0.8}}, "shares_within_0.3_eV_of_the_valence_band_top_percent": {"O 2p": 96, "Ba 5d": 1, "Ti 3d": 1, "the rest": 2}, "shares_within_0.3_eV_of_the_conduction_band_bottom_percent": {"Ti 3d": 85, "O 2p": 8, "B 2p": 5, "Ba 5d": 1, "the rest": 2}, "shares_of_the_highest_filled_state_percent": {"O 2p": 97, "Ti 3d": 1, "the rest": 2}, "shares_of_the_lowest_empty_state_percent": {"Ti 3d": 87, "B 2p": 6, "O 2p": 3, "Ba 5d": 2, "the rest": 2}}, "ground_state": {"method": "r²SCAN", "program": "our DFT code", "energy_above_hull_meV_per_atom": 0, "magnetic_order": "none"}, "notes_on_the_results": {"notes": ["The highest energy at which Ba 5p holds most of the states is −10.52 eV, and the next band begins 3.30 eV above that."]}, "run_times": {"this_property": ["Our DFT code, r²SCAN single point with density of states, 2 runs (10 atoms, 6×6×6 k-mesh, 13×13×13 k-mesh for the density of states): 6 to 14 s each on 16 vCPUs (AMD EPYC).", "Of these, the runs added for the analysis of the shells used 3.7 vCPU-minutes.", "Of these, the runs added for the analysis of the band edges used 96 vCPU-seconds."]}}